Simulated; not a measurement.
{"formula": "P2S7", "space_group": "P-1", "property": "Bader charges", "method": {"name": "r²SCAN+rVV10, with Bader's analysis of the density", "program": "our DFT code", "known_error": "In our tests on over 100 crystals, our DFT code's and VASP's mean charges of an element differed by 0.01 e in the median, and by about 0.3 e at most, in perchlorates, where our DFT code's match a calculation with all the electrons."}, "notes": ["Sites are numbered by element in the order of the structure's list, and are given only where an element's atoms differ by 0.05 e or more.", "A Bader charge is not an oxidation state: in a salt it's usually smaller, and in an alloy it also counts how the atoms share the space.", "Our own script averages the atoms' charges, and gives any maximum of the density on a bond between two like atoms of a non-metal or metalloid to those atoms.", "The remaining notes are on the crystal's structure and ground state.", "The gap in r²SCAN+rVV10 is typically 20 to 30% too narrow, by our tests."], "structure": {"cell": {"a": 6.018, "b": 6.497, "c": 11.102, "alpha": 82.86, "beta": 89.82, "gamma": 85.2}, "sites": [["P", "2i", 0.0546, 0.1703, 0.0644], ["P", "2i", 0.3698, 0.198, 0.5056], ["S", "2i", 0.1567, 0.8474, 0.087], ["S", "2i", 0.1489, 0.7716, 0.7863], ["S", "2i", 0.2426, 0.2507, 0.6774], ["S", "2i", 0.2836, 0.3618, 0.0487], ["S", "2i", 0.2728, 0.4318, 0.3891], ["S", "2i", 0.2834, 0.9, 0.472], ["S", "2i", 0.3747, 0.9915, 0.7872]], "relaxed_in": "r²SCAN+rVV10", "starting_structure": "a calculated one from the Materials Project"}, "values": {"mean_charges_e": {"P": 1.61, "S": -0.46}, "charges_of_unlike_sites_e": {"S1": -0.52, "S2": -0.22, "S3": -0.24, "S4": -0.87, "S5": -0.88, "S6": -0.53, "S7": 0.04}, "mean_basin_volumes_Å3": {"P": 10.3, "S": 27.7}}, "ground_state": {"method": "r²SCAN+rVV10", "program": "our DFT code", "energy_above_hull_meV_per_atom": 0, "magnetic_order": "none"}, "run_times": {"this_property": ["Our DFT code, r²SCAN+rVV10 single point with Bader charges (18 atoms, 100 k-points): 16 s on 16 vCPUs (AMD EPYC)."]}}